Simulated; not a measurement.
{"formula": "RbPSe6", "space_group": "Pca2_1", "property": "relaxed structure and ground state", "method": {"name": "MS2", "program": "VASP 6.6.1", "in_general": "The crystal is relaxed with density functional theory in VASP, a plane-wave PAW code, using MS2, a meta-GGA functional, with spin. DFT starts from a learned potential's guess (PET-MAD or PET-OMat) where that lies near the starting structure, and from the starting structure too where the guess goes far. A few collinear magnetic orders are tried wherever a moment survives, and the relaxation keeps the starting symmetry unless such an order lowers it. All this is at 0 K, for perfectly ordered crystals, without zero-point energy, spin–orbit coupling, a Hubbard U or long-range dispersion forces. VASP gives the energies, forces and stresses, and our own optimiser moves the atoms and the cell, with the stress corrected for the finite cutoff. In our tests, runs on one structure settled in states up to 0.17 eV per atom apart, and volumes were up to 8% too small."}, "values": {"volume_Å3_per_atom": 30.01, "density_g_per_cm3": 4.08, "formation_energy_eV_per_atom": -0.381, "band_gap_eV": 2.24, "least_direct_gap_eV": 2.26, "magnetic_order": "none"}, "structure": {"cell": {"a": 12.018, "b": 6.993, "c": 11.425}, "sites": [["Rb", "4a", 0.1312, 0.1913, 0], ["P", "4a", 0.1666, 0.7842, 0.3064], ["Se", "4a", 0.0862, 0.6876, 0.1347], ["Se", "4a", 0.1002, 0.2546, 0.687], ["Se", "4a", 0.1259, 0.0818, 0.3368], ["Se", "4a", 0.1301, 0.9402, 0.6056], ["Se", "4a", 0.1382, 0.5802, 0.4463], ["Se", "4a", 0.1499, 0.7471, 0.776]], "relaxed_in": "MS2", "starting_structure": "a measured one from the Crystallography Open Database", "before_relaxation": {"space_group": "Pca2_1", "cell": {"a": 11.776, "b": 6.858, "c": 11.46}, "sites": [["Rb", "4a", 0.1322, 0.19, 0], ["P", "4a", 0.166, 0.7753, 0.3067], ["Se", "4a", 0.0851, 0.679, 0.1334], ["Se", "4a", 0.103, 0.256, 0.6888], ["Se", "4a", 0.126, 0.0779, 0.3351], ["Se", "4a", 0.1291, 0.9362, 0.6114], ["Se", "4a", 0.1344, 0.5654, 0.4426], ["Se", "4a", 0.1461, 0.7378, 0.7781]]}}, "measured": ["Measured at an unlisted temperature: a = 11.776 Å, b = 6.858 Å and c = 11.460 Å (Chung et al., Inorganic Chemistry, 2004; COD 4310931). The relaxed volume is 3.8% larger. In the measured cell, the relaxed fractional coordinates put every atom within 0.13 Å of its measured place."], "notes_on_the_results": {"notes": ["Relaxed RbPSe₆: space group Pca2_1, 32 atoms in the primitive cell, 30.01 Å³ per atom, 4.08 g/cm³", "Neighbours: Rb has 12 Se at 3.49 to 4.08 Å [3 more Se at 4.64 to 4.69 Å]. P has 4 Se (2 at 2.17, 1 at 2.25 and 1 at 2.29 Å). Se1 has 1 P at 2.29 Å, 1 Se at 2.35 Å (P–Se–Se 98°) and 2 Rb at 3.84 and 3.88 Å. Se2 and Se4 have 2 Se at 2.35 to 2.41 Å (102 to 103° apart) and 2 Rb at 3.49 to 3.90 Å. Se3 has 1 P at 2.17 Å and 3 Rb (1 at 3.55, 1 at 3.92 and 1 at 4.08 Å). Se5 has 1 P at 2.17 Å and 2 Rb at 3.66 and 3.93 Å. Se6 has 1 P at 2.25 Å, 1 Se at 2.38 Å (P–Se–Se 99°) and 1 Rb at 4.03 Å. The shortest Rb–P distance is 4.21 Å.", "Formation energy: −0.381 eV per atom, from bcc Rb (space group Im-3m), black P (space group Cmce; measured enthalpies usually start from red P or else from white P, which lies higher) and trigonal Se (space group P3_121).", "Magnetism: no moments survive from a start with parallel spins.", "Band gap (MS2): 2.24 eV, indirect, from Γ to the zone-boundary point k = (0.5, 0, 0). At their nearest, the two edges' k-points lie 0.26 Å⁻¹ apart. The least direct gap is 2.26 eV, at a point near k = (0.39, 0.09, 0). Here k is in the reciprocal axes of the conventional cell."]}, "run_times": {"this_calculation": ["The learned potential PET-MAD, first guess at the structure, which DFT may not use (32 atoms): 13 s on 4 vCPUs (AMD EPYC).", "VASP, MS2 single point (32 atoms, 8 k-points, spin-polarised, light settings): 21 min on 4 vCPUs (AMD EPYC).", "VASP, MS2 single point (32 atoms, 24 k-points): 4.3 min on 16 vCPUs (Intel Xeon).", "The learned potential PET-OMat, finite-difference Hessian to precondition DFT's relaxation (32 atoms): 12 s on 4 vCPUs (AMD EPYC).", "VASP, MS2 relaxation (32 atoms, 8 k-points, 6 steps): 15 min on 16 vCPUs (AMD EPYC).", "VASP, MS2 single point with band energies (32 atoms, 12 k-points, bands at 121 k-points): 44 min on 16 vCPUs (AMD EPYC).", "Together these used 18 vCPU-hours."]}}